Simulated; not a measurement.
{"title": "Si₄H₁₀(g) → Si₂H₅* + Si₂H₅*, at an adatom and the nearest rest atom (bare Si and bare Si) on Si(111)-2×2 with adatoms", "sort": "dissociative adsorption", "process": "epitaxy on Si from the vapour, or its doping, pretreatment or contamination", "equation": "Si₄H₁₀(g) → Si₂H₅* + Si₂H₅*", "surface": "Si(111)-2×2 with adatoms: one adatom over a second-layer atom (the T4 site) and one rest atom in each 2×2 unit, as a model of the clean face's larger reconstruction. It is clean. The site is an adatom and the nearest rest atom (Si and Si), which are bare. In the equation, * marks a group on the surface.", "molecules": ["n-tetrasilane"], "series": [{"series": "dissociative adsorption, as the reaction changes (crystal: Si; face: (111)-2×2 with adatoms; cover of the other sites: none; at an adatom and the nearest rest atom (bare Si and bare Si))", "what_changes": "the reaction", "here": "Si₄H₁₀(g) → Si₂H₅* + Si₂H₅*"}, {"series": "dissociative adsorption, as the crystal changes (reaction: Si₄H₁₀(g) → Si₂H₅* + Si₂H₅*; face: (111)-2×2 with adatoms; cover of the other sites: none; site: an adatom and the nearest rest atom)", "what_changes": "the crystal", "here": "Si, at an adatom and the nearest rest atom (bare Si and bare Si)"}], "method": {"slab": "The slab has 8 atomic layers, and was built at the bulk's r²SCAN+rVV10 lattice constants. Its lowest two layers are held, as is the underside's ending of H. The top's reconstruction and cover were chosen, and weren't tested against others. For this record DFT relaxed all but the 36 held atoms of the slab's 111 (Si₉₉H₁₂), in a periodic cell of 13.31 by 13.31 Å at 60° (1.54 nm²) that is 32.5 Å high.", "dft": "Plane-wave PAW DFT in our DFT code, with a cutoff of 510 eV (around which the plane waves fade out), a 2×2 mesh of k-points shifted from Γ by 0.5 and 0.5 of a step, Gaussian smearing of 0.02 eV and a dipole correction. Each gas is one molecule in a box, at the same cutoff. Structures were converged on r²SCAN+rVV10's own forces, to 0.03 eV/Å unless a doubt says otherwise, by our optimiser, in which a learned potential only chooses the next point. Each energy is then a single point with a search for lower electronic states, magnetic ones included. The values in HSE06-D3(BJ), rev-vdW-DF2 and RPBE are such single points on r²SCAN+rVV10's structures, and not those methods' own minima or saddles. RPBE has no dispersion term, so can put a state that dispersion binds, as it does a large adsorbed molecule, far too high.", "search": "Paths were searched with the potential PET-MAD (PET-MAD-S 1.6, learned from r²SCAN without spin), with D3(BJ) added. From 4 choices of reacting atoms it relaxed 112 poses with the bonds half made, tried to climb from 19 of them to saddles, and drove the bonds from 10 other starts, and found 7 paths, repeats included. The choices were of these sorts: Si₂H₅ goes to the Si adatom and Si₂H₅ to the Si rest atom; Si₂H₅ goes to the Si rest atom and Si₂H₅ to the Si adatom. 6 of the lowest paths were then tried in DFT. The record gives one that runs downhill from the gas if there is one, and otherwise the lowest, preferring those without side reactions. Each saddle has a negative curvature in DFT, and was followed down on both sides. A lower path, or another reaction altogether, may exist. Any barrier between the gas and the path's start wasn't searched for in DFT. For the adsorbed gas, DFT also began from a like step's form, with this step's elements put in and relaxed on a learned potential.", "zero_point_terms": "They are harmonic, from the vibrations of 19 atoms at and around the reacting bonds, with all the others held. Each is for r²SCAN+rVV10's own states, and needn't suit a method whose value is between others. None is given for a value whose free molecule isn't wholly among those atoms.", "warnings": "The optimiser's points go through the program's interface for dynamics, which can warn of a trajectory's energy whenever the search jumps to an unrelated structure. A real change of electronic state at a given structure shows against its single point, and is then listed as a doubt."}, "known_errors": ["This sort of step missed our check against measurements. Against 3 measured activation energies of hydrides' and HCl's sticking on Si(001) and Ge(001), with zero-point terms added and the lowest of our mechanisms for each, r²SCAN+rVV10 was off by 0.33 eV on average (98% of their mean size), and too low in each. On the same structures the error was 0.26 eV (77%) in HSE06-D3(BJ), 0.21 eV (62%) in rev-vdW-DF2, 0.19 eV (57%) in RPBE. An apparent activation energy of sticking is only a rough measure of the saddle's energy from the gas.", "In 94 random steps of this kind, a second search with two to four times the tries found a path more than 0.1 eV lower, or one with no barrier, in 6, where barriers averaged 1.0 eV. Six slower ones hadn't ended, and neither search can find a mechanism that wasn't among its routes.", "On our structures, mostly of non-metals, VASP's single points repeated 133 of r²SCAN+rVV10's barriers to 0.008 eV on average (1% of their mean size), and 159 reaction energies to 0.012 eV (1%). A finer k-mesh moved such values by under 0.01 eV on average (under 1%), and by 0.17 eV at most.", "Energies are electronic ones, extrapolated to no smearing, with no zero-point, thermal or entropy terms and no spin–orbit coupling. They hold for this slab and coverage, and the slab's size wasn't varied for this case."], "reacting_bonds": {"site_and_mechanism": "Si₂H₅ goes to the Si rest atom and Si₂H₅ to the Si adatom", "bonds_to_form": ["Si112–Si3", "Si113–Si110"], "bonds_to_break": ["Si112–Si113"], "bonds_free_to_break_or_stay": ["Si110–Si4"]}, "outcome": "One saddle was found on the path.", "values": [{"quantity": "barrier", "definition": "The energy of the saddle less that of the adsorbed complex. The path itself starts 0.07 eV above the latter, and no barrier between those two was calculated.", "eV": {"r²SCAN+rVV10": 0.4, "HSE06-D3(BJ)": 0.43, "rev-vdW-DF2": 0.43, "RPBE": 0.45}, "agreement": "The slab's 3 methods with dispersion span 0.03 eV, or 7% of r²SCAN+rVV10's value.", "zero_point_term_to_add_eV": {"r²SCAN+rVV10": -0.03}}, {"quantity": "saddle's energy from the gas", "definition": "The energy of the saddle less that of the reactants apart. It's negative where the saddle lies below the gas's level.", "eV": {"r²SCAN+rVV10": -0.18, "HSE06-D3(BJ)": -0.5, "rev-vdW-DF2": -0.21, "RPBE": 0.77}, "agreement": "The slab's 3 methods with dispersion agree on the sign, and span 0.32 eV, or 178% of r²SCAN+rVV10's value. RPBE, without dispersion, has the opposite sign to r²SCAN+rVV10."}, {"quantity": "reverse barrier", "definition": "The energy of the saddle less that of the path's end.", "eV": {"r²SCAN+rVV10": 2.21, "HSE06-D3(BJ)": 2.3, "rev-vdW-DF2": 2.02, "RPBE": 2.14}, "agreement": "The slab's 3 methods with dispersion span 0.28 eV, or 13% of r²SCAN+rVV10's value.", "zero_point_term_to_add_eV": {"r²SCAN+rVV10": -0.07}}, {"quantity": "largest rise", "definition": "Each method's own largest rise from one state to a later one, between the reactants and the products, among the states that it calculated. In r²SCAN+rVV10 it's from the adsorbed complex to the saddle.", "eV": {"r²SCAN+rVV10": 0.4, "HSE06-D3(BJ)": 0.43, "rev-vdW-DF2": 0.43, "RPBE": 0.77}, "agreement": "The slab's 3 methods with dispersion span 0.03 eV, or 7% of r²SCAN+rVV10's value.", "zero_point_term_to_add_eV": {"r²SCAN+rVV10": -0.03}}, {"quantity": "adsorption energy", "definition": "The energy of the adsorbed complex less that of the reactants apart. It's negative where the gas binds, before it reacts. Only places near the reacting sites were searched.", "eV": {"r²SCAN+rVV10": -0.59, "HSE06-D3(BJ)": -0.94, "rev-vdW-DF2": -0.65, "RPBE": 0.32}, "agreement": "The slab's 3 methods with dispersion agree on the sign, and span 0.35 eV, or 59% of r²SCAN+rVV10's value. RPBE, without dispersion, has the opposite sign to r²SCAN+rVV10."}, {"quantity": "reaction energy", "definition": "The energy of the path's end less that of the reactants apart. It's negative where the step releases energy. The product is the minimum in which this path ends, and may not be the lowest.", "eV": {"r²SCAN+rVV10": -2.39, "HSE06-D3(BJ)": -2.8, "rev-vdW-DF2": -2.23, "RPBE": -1.36}, "agreement": "The slab's 3 methods with dispersion agree on the sign, and span 0.57 eV, or 24% of r²SCAN+rVV10's value. RPBE, without dispersion, has the same sign as r²SCAN+rVV10."}], "rate_constants": {"about": "log₁₀ of rates in s⁻¹ over one saddle at one site, by harmonic transition-state theory. Each takes its method's energies, and r²SCAN+rVV10's quantum vibrations of the atoms that the zero-point terms cover, with those under 50 cm⁻¹ raised to that. The spread is that of the methods with dispersion. It isn't the whole error, since tunnelling, other paths, anharmonic motion and the other atoms' entropy are left out. None is given where a barrier is too low for the theory, or from a molecule that the method binds by under 3kT. They haven't been checked against measurements, and aren't rates of growth or etching.", "tables": [{"of": "From the adsorbed complex over the saddle. The molecule can desorb instead, so this doesn't rank gases by how readily they react.", "rates": [{"celsius": 400, "log10_per_second": {"r²SCAN+rVV10": 9.5, "HSE06-D3(BJ)": 9.3, "rev-vdW-DF2": 9.3, "RPBE": null}, "spread_in_decades": 0.2}, {"celsius": 600, "log10_per_second": {"r²SCAN+rVV10": 10.2, "HSE06-D3(BJ)": 10.0, "rev-vdW-DF2": 10.0, "RPBE": null}, "spread_in_decades": 0.2}, {"celsius": 800, "log10_per_second": {"r²SCAN+rVV10": 10.6, "HSE06-D3(BJ)": 10.4, "rev-vdW-DF2": 10.4, "RPBE": null}, "spread_in_decades": 0.2}, {"celsius": 1000, "log10_per_second": {"r²SCAN+rVV10": 10.9, "HSE06-D3(BJ)": 10.8, "rev-vdW-DF2": 10.8, "RPBE": null}, "spread_in_decades": 0.1}]}, {"of": "Backwards from the path's end over the saddle.", "rates": [{"celsius": 400, "log10_per_second": {"r²SCAN+rVV10": -3.0, "HSE06-D3(BJ)": -3.7, "rev-vdW-DF2": -1.6, "RPBE": -2.5}, "spread_in_decades": 2.1}, {"celsius": 600, "log10_per_second": {"r²SCAN+rVV10": 0.8, "HSE06-D3(BJ)": 0.2, "rev-vdW-DF2": 1.8, "RPBE": 1.2}, "spread_in_decades": 1.6}, {"celsius": 800, "log10_per_second": {"r²SCAN+rVV10": 3.1, "HSE06-D3(BJ)": 2.7, "rev-vdW-DF2": 4.0, "RPBE": 3.4}, "spread_in_decades": 1.3}, {"celsius": 1000, "log10_per_second": {"r²SCAN+rVV10": 4.7, "HSE06-D3(BJ)": 4.3, "rev-vdW-DF2": 5.5, "RPBE": 5.0}, "spread_in_decades": 1.2}]}]}, "notes": ["HSE06-D3(BJ)'s values are less sure, since the program warned of the saddle (dispersion reference change)."], "states": {"about": "All of these are r²SCAN+rVV10's, unless a key names another method. An atom's number is its place in the cell, and a bonded neighbour is any atom within about 1.3 times the sum of the covalent radii, which at a saddle can be a mere contact. Energies count from the surface before the step, with any arriving gas far away. An imaginary wavenumber is from DFT's curvature along a direction that the optimiser's model gave, so its size is a lower limit. Stiff vibrations are the harmonic ones above 1300 cm⁻¹, of the atoms around the reacting bonds alone. Bader's charges are left out where their basins were doubtful, and on a slab with covalent bonds between like atoms, where their signs can mislead. Löwdin's are on another scale, and are too positive by the electrons that their orbitals miss, as their mean shows. A slab's gap and edges are those of the whole thin slab at its k-points, surface states and underside included, so they aren't the material's own. Those points omit Γ, so they can overstate even the slab's gap, and serve only to compare states. Where a molecule has no bound empty level, its LUMO is a state of its box. The dipole is the whole cell's, and is positive where its positive end is on top.", "in_order": [{"state": "the surface before the step", "is": "a minimum", "lengths_Å": {"Si110–Si4": 2.47}, "bonded_neighbours_Å": {"Si3": "Si15 2.36, Si17 2.36, Si14 2.36", "Si4": "Si16 2.39, Si13 2.40, Si18 2.40, Si110 2.47", "Si110": "Si16 2.40, Si2 2.47, Si4 2.47, Si6 2.47"}, "loewdin_charges_e": {"Si3": -0.18, "Si4": 0.07, "Si110": 0.15, "mean of all atoms": 0.04}, "gap_eV": {"r²SCAN+rVV10": 0.8, "HSE06-D3(BJ)": 1.12}, "band_edges_from_the_vacuum_eV": {"r²SCAN+rVV10": {"highest_filled": -5.12, "lowest_empty": -4.32}, "HSE06-D3(BJ)": {"highest_filled": -5.25, "lowest_empty": -4.13}}, "dipole_e_Å": -0.23}, {"state": "the arriving gas", "is": "a molecule of Si₄H₁₀", "lengths_Å": {"Si112–Si113": 2.34}, "stiff_vibrations_per_cm": [2191, 2192, 2194, 2203], "bonded_neighbours_Å": {"Si112": "H124 1.49, H125 1.49, Si120 2.34, Si113 2.34", "Si113": "H118 1.49, H119 1.49, Si114 2.34, Si112 2.34"}, "loewdin_charges_e": {"Si112": 0.24, "Si113": 0.24, "mean of all atoms": 0.05}, "homo_lumo_gap_eV": {"r²SCAN+rVV10": 5.79, "HSE06-D3(BJ)": 6.35}}, {"state": "the adsorbed complex", "is": "a minimum off the path, the lowest that was found with the gas whole, which may lie at another site", "energy_eV": -0.59, "lengths_Å": {"Si112–Si113": 2.34, "Si120–Si3": 3.59, "H119–Si7": 2.84}, "stiff_vibrations_per_cm": [2156, 2162, 2178, 2185], "bonded_neighbours_Å": {"Si3": "Si17 2.35, Si14 2.35, Si15 2.35", "Si7": "Si19 2.39, Si17 2.40, Si21 2.40, Si111 2.47", "Si112": "H125 1.49, H124 1.49, Si113 2.34, Si120 2.34", "Si113": "H118 1.49, H119 1.49, Si112 2.34, Si114 2.34", "H119": "Si113 1.49", "Si120": "H123 1.49, H121 1.49, H122 1.49, Si112 2.34"}, "loewdin_charges_e": {"Si3": -0.19, "Si7": 0.07, "Si112": 0.24, "Si113": 0.23, "H119": -0.09, "Si120": 0.39, "mean of all atoms": 0.04}, "gap_eV": {"r²SCAN+rVV10": 0.76, "HSE06-D3(BJ)": 1.09}, "dipole_e_Å": -0.27}, {"state": "the path's start", "is": "a minimum", "energy_eV": -0.52, "lengths_Å": {"Si112–Si3": 3.58, "Si113–Si110": 5.2, "Si112–Si113": 2.34, "Si110–Si4": 2.47}, "stiff_vibrations_per_cm": [2152, 2169, 2189, 2201], "bonded_neighbours_Å": {"Si3": "Si15 2.35, Si14 2.35, Si17 2.35", "Si4": "Si16 2.39, Si18 2.40, Si13 2.40, Si110 2.47", "Si110": "Si16 2.40, Si6 2.46, Si2 2.47, Si4 2.47", "Si112": "H125 1.49, H124 1.49, Si113 2.34, Si120 2.34", "Si113": "H119 1.49, H118 1.49, Si114 2.34, Si112 2.34"}, "loewdin_charges_e": {"Si3": -0.18, "Si4": 0.07, "Si110": 0.15, "Si112": 0.23, "Si113": 0.24, "mean of all atoms": 0.04}, "gap_eV": {"r²SCAN+rVV10": 0.75, "HSE06-D3(BJ)": 1.08}, "dipole_e_Å": -0.23}, {"state": "the saddle", "is": "a saddle", "energy_eV": -0.18, "lengths_Å": {"Si112–Si3": 2.83, "Si113–Si110": 3.01, "Si112–Si113": 2.47, "Si110–Si4": 2.48}, "angles_deg": {"Si113–Si112–Si3": 156, "Si112–Si113–Si110": 73, "Si4–Si110–Si113": 140}, "imaginary_wavenumber_per_cm": 99, "stiff_vibrations_per_cm": [2054, 2109, 2115, 2173], "bonded_neighbours_Å": {"Si3": "Si15 2.34, Si17 2.34, Si14 2.34, Si112 2.83", "Si4": "Si16 2.38, Si13 2.40, Si18 2.41, Si110 2.48", "Si110": "Si16 2.48, Si4 2.48, Si2 2.48, Si6 2.49", "Si112": "H125 1.49, H124 1.50, Si120 2.34, Si113 2.47, Si3 2.83", "Si113": "H119 1.49, H118 1.50, Si114 2.35, Si112 2.47"}, "loewdin_charges_e": {"Si3": -0.09, "Si4": 0.04, "Si110": 0.14, "Si112": 0.22, "Si113": 0.15, "mean of all atoms": 0.04}, "gap_eV": {"r²SCAN+rVV10": 0.7, "HSE06-D3(BJ)": 0.99}, "dipole_e_Å": -0.26}, {"state": "the path's end", "is": "a minimum", "energy_eV": -2.39, "lengths_Å": {"Si112–Si3": 2.35, "Si113–Si110": 2.35, "Si112–Si113": 4.83, "Si110–Si4": 2.47}, "stiff_vibrations_per_cm": [2170, 2180, 2183, 2195], "bonded_neighbours_Å": {"Si3": "Si15 2.34, Si17 2.34, Si14 2.34, Si112 2.35", "Si4": "Si16 2.36, Si13 2.41, Si18 2.42, Si110 2.47", "Si110": "Si113 2.35, Si2 2.46, Si4 2.47, Si6 2.47, Si16 2.69", "Si112": "H124 1.49, H125 1.49, Si120 2.35, Si3 2.35", "Si113": "H118 1.49, H119 1.49, Si114 2.34, Si110 2.35"}, "loewdin_charges_e": {"Si3": 0.02, "Si4": 0.02, "Si110": 0.09, "Si112": 0.24, "Si113": 0.25, "mean of all atoms": 0.04}, "gap_eV": {"r²SCAN+rVV10": 0.7, "HSE06-D3(BJ)": 1.01}, "dipole_e_Å": -0.07}]}, "structures": {"about": "Positions in Å of the reacting groups and the atoms that hold them, with the vacuum along +z. The slab is periodic in its plane, so two bonded atoms may be printed a cell apart. The minima and saddles are r²SCAN+rVV10's.", "the path's start": "Si2 8.93 0.10 17.57; Si3 5.54 1.92 18.14; Si4 12.10 1.93 17.56; Si6 8.93 3.75 17.57; Si13 13.24 -0.13 17.06; Si14 6.59 0.12 17.05; Si15 3.46 1.93 17.05; Si16 9.98 1.93 16.44; Si17 6.59 3.73 17.05; Si18 13.24 3.98 17.06; Si110 9.99 1.93 18.84; Si112 6.80 3.38 21.16; Si113 7.93 4.73 22.71; Si114 9.84 5.41 21.54; H115 10.66 4.21 21.22; H116 9.39 6.02 20.26; H117 10.68 6.39 22.26; H118 7.10 5.91 23.07; H119 8.28 4.00 23.95; Si120 4.68 2.57 21.74; H121 4.60 1.10 21.55; H122 4.38 2.88 23.17; H123 3.62 3.22 20.91; H124 6.72 4.25 19.94; H125 7.70 2.24 20.85", "the saddle": "Si2 8.95 0.10 17.59; Si3 5.55 1.93 17.96; Si4 12.07 1.92 17.64; Si6 8.95 3.74 17.59; Si13 13.22 -0.11 17.07; Si14 6.62 0.08 17.01; Si15 3.40 1.92 17.04; Si16 10.00 1.93 16.47; Si17 6.62 3.77 17.00; Si18 13.22 3.96 17.08; Si110 9.96 1.91 18.95; Si112 7.00 1.93 20.39; Si113 9.02 2.10 21.80; Si114 10.32 4.05 21.63; H115 11.63 3.76 20.98; H116 9.59 5.04 20.79; H117 10.58 4.65 22.96; H118 8.29 2.25 23.10; H119 9.87 0.89 21.98; Si120 5.02 1.98 21.63; H121 4.17 0.82 21.24; H122 5.26 1.92 23.09; H123 4.29 3.24 21.32; H124 7.31 3.22 19.69; H125 7.29 0.61 19.76", "the path's end": "Si2 9.01 0.17 17.64; Si3 5.54 1.92 17.78; Si4 11.99 1.92 17.64; Si6 9.01 3.67 17.66; Si13 13.20 -0.10 17.08; Si14 6.68 0.02 17.02; Si15 3.34 1.92 16.99; Si16 9.99 1.92 16.40; Si17 6.68 3.82 17.03; Si18 13.20 3.94 17.09; Si110 9.99 1.91 19.09; Si112 5.55 1.87 20.13; Si113 10.21 1.88 21.42; Si114 11.70 3.58 22.01; H115 12.95 3.42 21.22; H116 11.10 4.90 21.70; H117 12.03 3.53 23.46; H118 8.89 2.06 22.10; H119 10.76 0.55 21.82; Si120 3.44 2.20 21.10; H121 2.35 1.80 20.18; H122 3.32 1.40 22.35; H123 3.26 3.64 21.44; H124 6.50 2.90 20.63; H125 6.08 0.54 20.55"}, "run_times": ["relaxations with the learned potential PET-MAD and D3(BJ) (111 atoms): 31 s on 8 vCPUs (AMD EPYC).", "search for the step's paths with the learned potential PET-MAD and D3(BJ) (125 atoms): 4,430 s on 16 vCPUs (AMD EPYC).", "r²SCAN+rVV10 relaxation in our DFT code, with the learned potential PET-MAD choosing the steps, 7 runs (111 to 125 atoms): 84 to 1,173 s each on 16 vCPUs (AMD EPYC, AMD EPYC 9755, Intel Xeon).", "r²SCAN+rVV10 single point in our DFT code, with a search for lower electronic states, 10 runs (111 to 125 atoms): 150 to 1,706 s each on 16 vCPUs (AMD EPYC, AMD EPYC 9755, Intel Xeon).", "r²SCAN+rVV10 relaxation of a molecule in our DFT code, with the learned potential PET-MAD choosing the steps (14 atoms): 49 s on 8 vCPUs (AMD EPYC).", "r²SCAN+rVV10 single point of a molecule in our DFT code, with a search for lower electronic states (14 atoms): 30 s on 8 vCPUs (AMD EPYC).", "r²SCAN+rVV10 search for saddles and their ends in our DFT code, with the learned potential PET-MAD choosing the steps (125 atoms): 2,505 s on 16 vCPUs (AMD EPYC).", "rev-vdW-DF2 single point of a molecule in our DFT code, with a search for lower electronic states (14 atoms): 22 s on 8 vCPUs (AMD EPYC).", "RPBE single point of a molecule in our DFT code, with a search for lower electronic states (14 atoms): 12 s on 8 vCPUs (AMD EPYC).", "HSE06-D3(BJ) single point of a molecule in our DFT code, with a search for lower electronic states (14 atoms): 49 s on 8 vCPUs (Intel Xeon).", "rev-vdW-DF2 single point in our DFT code, with a search for lower electronic states (111 atoms): 335 s on 16 vCPUs (Intel Xeon).", "RPBE single point in our DFT code, with a search for lower electronic states (111 atoms): 130 s on 16 vCPUs (Intel Xeon).", "HSE06-D3(BJ) single point in our DFT code, with a search for lower electronic states (111 atoms): 19 s on one H100.", "rev-vdW-DF2 single points on 4 structures in our DFT code, with a search for lower electronic states (125 atoms): 822 s on 16 vCPUs (Intel Xeon 6975P-C).", "RPBE single points on 4 structures in our DFT code, with a search for lower electronic states (125 atoms): 597 s on 16 vCPUs (Intel Xeon 6975P-C).", "HSE06-D3(BJ) single points on 4 structures in our DFT code, with a search for lower electronic states (125 atoms): 78 s on one H100.", "r²SCAN+rVV10 force constants by finite differences in our DFT code, 5 runs (111 to 125 atoms): 1,475 to 3,263 s each on 16 vCPUs (AMD EPYC, AMD EPYC 9755, Intel Xeon, Intel Xeon 6975P-C).", "r²SCAN+rVV10 force constants by finite differences in our DFT code (14 atoms): 443 s on 8 vCPUs (Intel Xeon).", "search for paths from the adsorbed complex with the learned potential PET-MAD and D3(BJ) (125 atoms): 4,250 s on 8 vCPUs (AMD EPYC 9755)."]}